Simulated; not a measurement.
{"formula": "Cu3SbSe3", "space_group": "Pnma", "property": "an insulator's quasiparticle gap, as photoemission measures it", "method": {"name": "G₀W₀, starting from the crystal as relaxed in r²SCAN", "program": "dft", "settings": {"start": "PBE"}, "as_run": ["G₀W₀ from PBE, by the DFT code, on the structure that r²SCAN relaxed in the DFT code, with the screening's full dependence on frequency and without spin–orbit coupling or phonons."], "by_quantity": ["band gap, least direct gap: G₀W₀ from PBE"], "in_general": "One step of many-body perturbation theory corrects a starting functional's band edges for screened exchange and correlation. Excitons, phonons and spin–orbit coupling, which usually lower absorption edges, are left out. Started from r²SCAN it averaged 0.1 eV above 24 simple solids' measured gaps, and started from HSE06 0.3, scattering by 0.2. Those tests extrapolated the basis, where this calculation takes the DFT code's correction for it, and their errors needn't hold where compact d or f levels form a band edge. The DFT code calculates the quasiparticle levels. Our own scripts extrapolate them in k-points, apply the DFT code's correction for the incomplete basis, interpolate the corrections onto the crystal's denser bands, and for heavy atoms may estimate spin–orbit coupling from its effect in r²SCAN.", "caveats": ["One step of GW depends on its start. From PBE it usually leaves gaps too narrow, most with shallow filled d levels, or where it more than doubles PBE's gap."]}, "notes": ["G₀W₀ from PBE, by the DFT code, on the structure that r²SCAN relaxed in the DFT code, with the screening's full dependence on frequency and without spin–orbit coupling or phonons."], "caution": "Some of these results are doubtful; see the notes after them.", "values": {"band_gap_by_G₀W₀_from_PBE_in_eV": 1.29, "least_direct_gap_by_G₀W₀_from_PBE_in_eV": 1.43, "excess_of_the_least_direct_gap_over_the_band_gap_by_G₀W₀_from_PBE_in_eV": 0.14}, "structure": {"cell": {"a": 8.017, "b": 10.604, "c": 6.829}, "sites": [["Cu", "4c", 0.209, 0.25, 0.0532], ["Cu", "8d", 0.1034, 0.0508, 0.2269], ["Sb", "4c", 0.2472, 0.25, 0.6165], ["Se", "4c", 0.0089, 0.25, 0.3555], ["Se", "8d", 0.1576, 0.0598, 0.8449]], "relaxed_in": "r²SCAN", "starting_structure": "a measured one from the Crystallography Open Database"}, "notes_on_the_results": {"notes": ["Band gap by G₀W₀: 1.29 eV, indirect, from Γ to a point near k = (0, 0.23, 0.27). At their nearest, the two edges' k-points lie 0.28 Å⁻¹ apart. The least direct gap is 1.43 eV, at a point near k = (0.16, 0, 0). In r²SCAN the conduction-band bottom is at the zone-boundary point k = (0, 0.5, 0.5), where G₀W₀'s band is too near its own bottom to tell which is lower. Here k is in the reciprocal axes of the conventional cell.", "In PBE, G₀W₀'s two edge states lie 0.55 eV apart. With bare exact exchange in place of PBE's exchange and correlation they would lie 8.1 eV apart, so screening takes back 6.8 eV. The quasiparticles' weights Z are 0.70 at the top and 0.75 at the bottom.", "Convergence: 12 k-points, with the screening and the empty bands cut off at 100 eV, give an unconverged 0.89 eV between the final edge states. Extrapolating the mesh, from 4 and 12 points, changes that by +0.02 eV. The DFT code's own correction for the incomplete basis, taken from two further runs on that finer mesh, one without it and one with it and with the program's own choice of bands and screening cutoff, changes those states' separation by +0.38 eV. An edge lies between the mesh's points, where the correction is interpolated. The numerical error is about ±0.25 eV, mostly from the basis. That error's share from the basis isn't measured for this crystal, but is taken as 40% of the correction, and at least 0.25 eV.", "The compact d levels of Cu converge very slowly with the basis in GW, so where they form a band edge, the gap rests on the DFT code's correction for that basis, and may be off by a few tenths of an eV. Spin–orbit coupling narrows r²SCAN's gap by 0.03 eV."], "on_the_method": {"caveats": ["The compact d levels of Cu converge very slowly with the basis in GW, so where they form a band edge, the gap rests on the DFT code's correction for that basis, and may be off by a few tenths of an eV.", "An edge lies between the mesh's points, where the correction is interpolated. The numerical error is about ±0.25 eV, mostly from the basis. That error's share from the basis isn't measured for this crystal, but is taken as 40% of the correction, and at least 0.25 eV."], "uncertainty_of_the_calculation": {"band gap": "0.25 eV"}}}, "run_times": {"this_calculation": ["G₀W₀@PBE quasiparticle energies with their ground state (28 atoms, 4 k-points, 1,558 bands, 100 eV screening cutoff): 8.1 min on 16 vCPUs (AMD EPYC).", "G₀W₀@PBE quasiparticle energies with their ground state (28 atoms, 12 k-points, 1,558 bands, 100 eV screening cutoff): 13 min on 60 vCPUs (AMD EPYC).", "G₀W₀@PBE quasiparticle energies without the basis correction, with their ground state (28 atoms, 12 k-points, 1,558 bands, 100 eV screening cutoff): 7.2 min on 16 vCPUs (Intel Xeon).", "G₀W₀@PBE quasiparticle energies with the basis correction, with their ground state (28 atoms, 12 k-points, 1,035 bands, 100 eV screening cutoff): 4.0 min on 16 vCPUs (Intel Xeon).", "r²SCAN single point with band energies, 2 runs (28 atoms, 54 k-points): 10 s (bands at 1 k-point) and 19 s (bands at 4 k-points) on 16 vCPUs (AMD EPYC).", "r²SCAN+SOC single point with band energies (28 atoms, 24 k-points, with a search for the band edges over many further k-points): 66 s on 16 vCPUs (AMD EPYC).", "Together these used 18 vCPU-hours."]}}